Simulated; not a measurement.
{"formula": "TiSi2O6", "space_group": "C2/c", "property": "spin–orbit splittings at the band edges", "method": {"name": "r²SCAN with spin–orbit coupling", "program": "dft", "known_error": "In our tests on 11 semiconductors with no atom heavier than tellurium, r²SCAN's split-off energies were typically 5% under the measured ones (in Carrier and Wei, arXiv:cond-mat/0403409), while its gaps are usually too narrow, and its spin splittings have had only one test against measurement (Sakano et al., arXiv:1205.3005)."}, "notes": ["The bands, and so the gap, were made self-consistent with spin–orbit coupling, with no atom moved.", "The crystal has an inversion, which with time reversal keeps every level twofold, so no band's spins are split.", "Coordinates of k are in the reciprocal axes of the conventional cell.", "The remaining notes are on the crystal's structure and ground state.", "In a wide-gap oxide of Ti, V, Nb, Ta, Mo or W, the gap in r²SCAN is typically 0 to 15% below the measured edge of absorption, by our tests."], "values": {"r²SCAN_gap_without_the_coupling_eV": 3.88, "r²SCAN_gap_with_the_coupling_eV": 3.88, "valence_top_at": "Γ", "conduction_bottom_at": "near k = (0, 0.42, 0)", "valence_spin_splitting_meV": 0, "valence_spin_splitting_coefficient_α_eV_Å": 0, "conduction_spin_splitting_meV": 0, "conduction_spin_splitting_coefficient_α_eV_Å": 0}, "structure": {"cell": {"a": 9.614, "b": 8.731, "c": 5.312, "beta": 109.92}, "sites": [["Ti", "4e", 0, 0.1084, 0.25], ["Si", "8f", 0.2017, 0.4164, 0.25], ["O", "8f", 0.1166, 0.0697, 0.6332], ["O", "8f", 0.1398, 0.2422, 0.2227], ["O", "8f", 0.1419, 0.4932, 0.9576]], "relaxed_in": "r²SCAN", "starting_structure": "a calculated one from the Materials Project"}, "ground_state": {"method": "r²SCAN", "program": "dft", "energy_above_hull_meV_per_atom": 24, "magnetic_order": "none"}, "notes_on_the_results": {"notes": ["Without the coupling, neither edge is a threefold level that lies clear of the other bands, so no split-off energy is given."]}, "run_times": {"this_property": ["r²SCAN+SOC single point with band energies (18 atoms, 48 k-points, with a search for the band edges): 4.4 min on 16 vCPUs (Intel Xeon)."]}}